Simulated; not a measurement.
{"formula": "Sm(SeO3)Cl", "space_group": "Pnma", "property": "lattice thermal conductivity", "of": {"temperature_K": 600}, "method": {"name": "the phonons' Boltzmann equation with three-phonon, four-phonon and isotope scattering, and wave-like tunnelling between branches, on forces from r²SCAN", "program": "Our DFT code, phono3py 4.13 and FourPhonon 1.3, with our own scripts for the force constants", "known_error": "In our tests near 300 K, some in PBEsol, crystals that were too anharmonic for this method or had imaginary modes came out at 0.3 to 4 times the measured value."}, "notes": ["The crystal is taken as perfectly ordered, and any mixing of its elements on one kind of site, as in a solid solution, would usually lower the conductivity, and greatly if their masses differ widely.", "An element's sites are numbered in the order in which the structure lists them.", "Wavevectors q are in the reciprocal axes of the conventional cell.", "Our tests of these vibrations against measurement had no crystal with a partly filled 4f shell in the core.", "The remaining notes are on the crystal's structure and ground state.", "Sm is calculated as trivalent, with its 4f electrons held in the core, so their moment and levels are left out. Its PAW file is pslibrary's, regenerated with an added f projector that was set by agreement with VASP.", "Sm's empty 4f level may really lie below the conduction band, and narrow the gap.", "The gap in r²SCAN is usually too narrow, unless a real 4f level lies inside it."], "caution": "Some of these results are doubtful; see the notes after them.", "structure": {"cell": {"a": 7.38, "b": 7.104, "c": 8.974}, "sites": [["Sm", "4c", 0.1087, 0.25, 0.0382], ["Se", "4c", 0.213, 0.25, 0.6308], ["Cl", "4c", 0.4438, 0.25, 0.1823], ["O", "4c", 0.2519, 0.25, 0.8145], ["O", "8d", 0.143, 0.5754, 0.0688]], "relaxed_in": "r²SCAN", "starting_structure": "a calculated one from the Materials Project"}, "values": {"conductivity_W_per_m_K": null}, "ground_state": {"method": "r²SCAN", "program": "our DFT code", "energy_above_hull_meV_per_atom": 0, "magnetic_order_without_4f_moments": "none"}, "notes_on_the_results": {"notes": ["The conductivity isn't settled, since at 600 K the calculated widths of its phonons are on average 10.3% of their frequencies, and we trust this perturbation theory only up to 8%. Without four-phonon scattering, whose calculated rates are unsure once they are so high, the mean width would be 4.7%. The fitted force constants give no imaginary phonon.", "The solution itself came to 0.98 W/(m K), as a mean over directions. That and the figures below may be far off, and count as no values. In our tests, crystals that were too anharmonic mostly came out at 0.4 to 0.9 times their measured conductivities, but CuI at 4 times. The force constants were fitted to the forces in 58 randomly displaced supercells, with Born charges found by perturbation theory in our DFT code with r²SCAN.", "By direction, the solution came to 0.55 W/(m K) along a, 1.43 along b and 0.98 along c.", "The heat capacity is 1.98 MJ/(m³ K). In displacements as large as classical thermal motion's, the cubic forces are 23% of the harmonic ones. The strongest bonds set that figure, which says little of a loosely held atom. Over all the modes, most of which carry little heat, the phonons' widths are on average 10.3% of their frequencies, and would be 4.7% without four-phonon scattering. Four-phonon collisions make 36% of the scattering of those that carry the heat.", "Half of the heat is carried by phonons below 41 cm⁻¹, and nine tenths below 233, in a spectrum that reaches 899 and whose widest gap runs from 537 to 648. Half is carried by free paths of over 6.8 nm, in modes that hold 0.92% of the heat capacity. Half is carried by phonons that are faster than 2.2 km/s, and half by those that live longer than 2.5 ps. These medians follow whichever modes still carry the heat, so more scattering can raise them. Those figures are of the mean over directions. In the worst one, half of the heat is carried by modes that hold 0.28% of the heat capacity, and the carriers' velocities have a median component that way of 1.5 km/s, and their lifetimes a median of 3.5 ps. In the best, those are 0.54%, 2.3 km/s and 1.9 ps.", "By frequency, in steps of 100 cm⁻¹ from zero, the shares of the heat are 80, 9, 3, 0, 1, 1 and 3%, with 3% above 700. By branch, counted from the lowest at each wavevector, the first 6 carry 19, 26, 19, 8, 1 and 1%, and the other 66 together 26%.", "These are the 8 modes with the largest shares of the heat on this mesh of 245 wavevectors, each with its number of equivalent wavevectors, its frequency, speed and lifetime, and their joint share: branch 3 at q = (1/7, 1/7, 0), ×4, 40 cm⁻¹, 5.3 km/s, 3.8 ps, 3.8%; branch 2 at q = (0, 1/7, 0), ×2, 13 cm⁻¹, 1.9 km/s, 47 ps, 3.5%; branch 3 at q = (0, 1/7, 0), ×2, 40 cm⁻¹, 5.5 km/s, 5.0 ps, 3.1%; branch 2 at q = (1/7, 0, 1/5), ×4, 18 cm⁻¹, 2.3 km/s, 14 ps, 2.7%; branch 2 at q = (2/7, 1/7, 1/5), ×8, 41 cm⁻¹, 4.1 km/s, 2.8 ps, 2.7%; branch 2 at q = (1/7, 1/7, 1/5), ×8, 38 cm⁻¹, 3.2 km/s, 3.5 ps, 2.4%; branch 1 at q = (1/7, 1/7, 1/5), ×8, 20 cm⁻¹, 2.0 km/s, 8.3 ps, 2.2%; branch 2 at q = (1/7, 1/7, 0), ×4, 21 cm⁻¹, 2.3 km/s, 12 ps, 2.2%. The modes nearest Γ also stand for the longer waves that the mesh misses, so their shares, and those of the lowest frequencies, depend on the mesh. The four-phonon rates are sampled at random, so the lifetime and share of a mode that is scattered mostly that way can be far off.", "It would be 47% higher without four-phonon scattering, 1% higher with one isotope of each element, and the same by relaxation times, which treat every collision as resisting the flow. Tunnelling between modes gives 38% of it, or 0.37 W/(m K), which is left out of the shares of the heat above. Our own correction for the longest sound waves, which phono3py's mesh samples poorly, gives 9% of the conductivity. In grains of 100 nm, whose walls scatter every phonon, it is 0.91 W/(m K), or 93% as much. That includes 0.37 W/(m K) of tunnelling, which was calculated again with the walls' scattering added to the modes' widths. Of the heat in those grains, tunnelling aside, half is carried below 43 cm⁻¹ and nine tenths below 248, and the lowest three branches carry 61%. With tunnelling, the conductivity within such a grain is 0.51 W/(m K) along a, 1.32 along b and 0.91 along c. Tunnelling isn't calculated again for the mean values without four-phonon scattering and with one isotope of each element, but is held at 0.37 W/(m K).", "By the fitted force constants, the lowest optical mode at Γ is 36 cm⁻¹, moving the atoms mostly along b, with 44% of its kinetic energy on Sm, 36% on Se and 14% on O (13% on O2); and the lowest mode of the waves that double the cell, at q = (1/2, 0, 0), is 23 cm⁻¹, moving the atoms mostly along b, with 46% of its kinetic energy on Sm, 26% on Se, 14% on O (12% on O2) and 14% on Cl. Under 40 cm⁻¹ the fit can be off by tens of cm⁻¹, and can hide a weak instability. A mode can be low because its atoms are heavy, so these shares needn't show which atom is held most loosely.", "At 600 K its phonons are strongly damped. Heat then also shifts their frequencies, which is left out, and can change the value by a third or more. The 4f levels of Sm, which scatter phonons and hold heat in a real crystal, are left out.", "A separate calculation of its harmonic spectrum, by frozen waves, found no imaginary mode at its own wavevectors."]}, "run_times": {"this_property": ["Drawing of randomly displaced supercells: 2 s on 4 vCPUs (AMD EPYC).", "Our DFT code, r²SCAN single point, 62 runs: from 9 s (72 atoms, 4 k-points) to 40 s (120 atoms, 6 k-points) on 16 vCPUs (AMD EPYC), summing to 20 min.", "Our DFT code, r²SCAN DFPT permittivity and Born charges with their ground state (24 atoms, 24 k-points, 32-point k-mesh for the field's response in a reduced basis): 3.5 min on 16 vCPUs (AMD EPYC).", "phono3py and FourPhonon, phonon Boltzmann transport with three-phonon scattering and randomly sampled four-phonon processes, after a fit of force constants to given forces (24 atoms, 245 three-phonon q-points): 4.8 min on 16 vCPUs (Intel Xeon).", "Together these used 7.7 vCPU-hours."]}}